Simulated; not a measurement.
{"formula": "SrYPt2As2", "space_group": "P6_3/mmc", "property": "electric field gradients and quadrupole couplings", "method": {"name": "r²SCAN", "program": "dft", "known_error": "In our tests on 74 crystals, 83 quadrupole couplings of various elements lay typically 10% from the measured ones, and within 25% four times in five, though small ones can be far off."}, "notes": ["The gradients are for atoms at rest. Vzz is the tensor's principal value of largest size. A coupling is the size of eQVzz/h, for the isotope's tabulated quadrupole moment Q (Stone, IAEA, INDC(NDS)-0833, 2021).", "Spin–orbit coupling is left out, which can move the gradients at and beside Pt. In our tests it moved some heavy elements' by next to nothing, and Bi's in Bi₂Se₃ by over half."], "caution": "Some of these results are doubtful; see the notes after them.", "structure": {"cell": {"a": 4.267, "c": 16.742}, "sites": [["Sr", "2b", 0, 0, 0.25], ["Y", "2a", 0, 0, 0], ["Pt", "4f", "1/3", "2/3", 0.1111], ["As", "4f", "1/3", "2/3", 0.6194]], "relaxed_in": "r²SCAN", "starting_structure": "a calculated one, made by putting other elements into a structure from the Materials Project or the Crystallography Open Database and relaxing it with the learned potential PET-OMat"}, "values": {"sites": {"Sr": {"Vzz_1e21_V_per_m2": -2.17, "asymmetry": 0.0, "isotope": "87Sr", "quadrupole_coupling_size_MHz": 16.0, "highest_NQR_line_MHz": 2.67}, "Y": {"Vzz_1e21_V_per_m2": -0.28, "asymmetry": 0.0}, "Pt": {"Vzz_1e21_V_per_m2": null}, "As": {"Vzz_1e21_V_per_m2": -11.1, "asymmetry": 0.0, "Vzz_axis": "along c", "isotope": "75As", "quadrupole_coupling_size_MHz": 83.8, "highest_NQR_line_MHz": 41.9}}}, "ground_state": {"method": "r²SCAN", "program": "dft", "energy_above_hull_meV_per_atom": 0, "magnetic_order": "none"}, "notes_on_the_results": {"notes": ["In 10²¹ V/m², Vzz comes out as +28.4 (asymmetry 0.00) at Pt. That isn't given as a value, since it's what is left of large parts that cancel, on which our codes have disagreed.", "By Löwdin's projections, As's p orbital along the axis of Vzz holds 1.42 electrons, and the two across it 1.22 each on average. These counts move charge from anions to cations, so they compare only between sites with like neighbours, and to about 0.03 electron. In our tests such counts followed large changes of a gradient, but not always those of about 10%.", "At Sr and Y, a coarser mesh of k-points may change the gradient by up to a quarter, or by 0.04 × 10²¹ V/m² where it is small."]}, "run_times": {"this_property": ["r²SCAN single point with electric field gradients (12 atoms, 900 k-points): 10 s on 16 vCPUs (AMD EPYC).", "r²SCAN single point with electric field gradients (12 atoms, 432 k-points): 15 s on 4 vCPUs (AMD EPYC).", "r²SCAN single point (12 atoms, 432 k-points): 28 s on 4 vCPUs (AMD EPYC).", "Together these used 5.5 vCPU-minutes."]}}